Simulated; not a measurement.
{"formula": "Cr3Si4", "space_group": "I4/mmm", "property": "magnetic ground state among collinear orders", "method": {"name": "r²SCAN", "program": "dft", "known_error": "On metals of V to Ni other than oxides and halides in our tests, it told rightly whether a magnet has a net moment or is an antiferromagnet in 82 of 96, made strong magnets' net moments 14% too large on average, and gave moments to 13 of 22 that have no magnetic order. Its competing phases and elements may have used one too. Put on one zero, their energies agreed within 0.13 meV per atom in nine of ten, but about one magnetic run in fifty ended in another state."}, "notes": ["r²SCAN puts the magnetic metals Cr, Fe and Co too low in energy beside many of their compounds, so one that has been made can seem unstable, most of all where that element is among its competing phases."], "values": {"magnetic_order": "none", "kind_of_order_is_decided_in_this_method": true, "net_moment_μB_per_formula_unit": 0.0}, "structure": {"cell": {"a": 3.023, "c": 17.748}, "sites": [["Cr", "2a", 0, 0, 0], ["Cr", "4e", 0, 0, 0.2906], ["Si", "4e", 0, 0, 0.1448], ["Si", "4e", 0, 0, 0.4312]], "relaxed_in": "r²SCAN", "starting_structure": "a calculated one from the Alexandria database"}, "ground_state": {"method": "r²SCAN", "program": "dft", "energy_above_hull_meV_per_atom": 64}, "notes_on_the_results": {"notes": ["No lower state came from starting with parallel or opposed spins."]}}